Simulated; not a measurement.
{"formula": "CoCr3Te8", "space_group": "C2/m", "property": "relaxed structure and formation energy", "method": {"name": "r²SCAN+rVV10", "program": "dft", "known_error": "On layered crystals in our tests, it missed measured formation enthalpies by 0.08 eV per atom and volumes by 1.9% on average. Its competing phases and elements may have used any of our builds. Put on one zero, their energies agreed within 0.13 meV per atom in nine of ten, but about one magnetic run in fifty ended in another state."}, "notes": ["A learned potential took the relaxation's first steps, and DFT finished it. No distortion of lower symmetry was looked for, except any that an order of spins or orbitals brings, so the crystal may be unstable against one.", "The values with spin–orbit coupling rest on a further run, with no atom moved and the spins started along c. All the others leave it out.", "The hull is built from a list of measured and predicted phases of these elements, in the same method. Most of those were relaxed by a learned potential and then loosely by DFT, which in a few left the potential's cell as it was.", "In our tests the cohesive energies of 22 transition metals missed by 0.4 eV per atom on average, and a compound carries its elements' errors in proportion.", "The states at the Fermi level are averaged over about 0.1 eV.", "A label such as Cr1 counts that element's sites, in the structure's order.", "Our list of phases has no other structure of this formula, so none was compared.", "r²SCAN+rVV10 can give a metal moments that are too large, or that the real one lacks, and can choose the wrong order."], "values": {"formation_energy_eV_per_atom": -0.288, "energy_above_hull_meV_per_atom": 47, "cohesive_energy_eV_per_atom": 3.31, "band_gap_eV": 0.0, "states_at_fermi_level_per_eV_per_atom": 0.48, "unenhanced_sommerfeld_coefficient_mJ_per_K2_per_mol_of_atoms": 1.13, "density_g_per_cm3": 6.79, "volume_Å3_per_atom": 25.19, "magnetic_order": "antiferromagnetic", "kind_of_order_is_decided_in_this_method": true, "net_moment_μB_per_formula_unit": 0.0, "formation_energy_with_spin_orbit_eV_per_atom": -0.293, "band_gap_with_spin_orbit_eV": 0.0, "states_at_fermi_level_with_spin_orbit_per_eV_per_atom": 0.49, "dimensions_of_bonding": 2, "is_polar": false, "nearest_neighbours_Å": {"Co–Te": 2.57, "Cr–Te": 2.68}, "neighbours": {"Co": "6 Te (4 at 2.57 and 2 at 2.59 Å) [CoTe₆ octahedron]", "Cr1": "6 Te (4 at 2.68 and 2 at 2.69 Å) [CrTe₆ octahedron, angles 84 to 96°]", "Cr2": "6 Te (2 at 2.69 and 4 at 2.70 Å) [CrTe₆ octahedron, angles 84 to 96°]", "Te1": "1 Co at 2.59 Å and 2 Cr at 2.70 Å", "Te2": "3 Cr (1 at 2.69 and 2 at 2.70 Å)", "Te3": "1 Co at 2.57 Å and 2 Cr at 2.68 and 2.69 Å"}, "shortest_distances_of_other_pairs_Å": {"Co–Cr": 3.84, "Cr–Cr": 3.84}, "lowest_mixture_of_other_formulas": [{"formula": "Cr5Te8", "space_group": "C2/m", "share_of_atoms": 0.65, "formation_energy_eV_per_atom": -0.442, "structure_is_from": "the Materials Project"}, {"formula": "CoTe2", "space_group": "Pnnm", "share_of_atoms": 0.25, "formation_energy_eV_per_atom": -0.192, "structure_is_from": "the Materials Project"}, {"formula": "Te", "share_of_atoms": 0.1}], "energy_above_that_mixture_meV_per_atom": 47}, "structure": {"cell": {"a": 13.297, "b": 7.678, "c": 8.915, "beta": 138.38}, "sites": [["Co", "2a", 0, 0, 0], ["Cr", "2b", 0, 0.5, 0], ["Cr", "4e", 0.25, 0.25, 0], ["Te", "4i", 0.0354, 0, 0.7513], ["Te", "4i", 0.4633, 0, 0.2583], ["Te", "8j", 0.2024, 0.2401, 0.2449]], "relaxed_in": "r²SCAN+rVV10", "before_relaxation": {"source": "a calculated one, made by putting other elements into a structure from the Materials Project or the Crystallography Open Database and relaxing it with the learned potential PET-OMat", "space_group": "C2/m", "cell": {"a": 12.729, "b": 7.344, "c": 9.633, "beta": 131.22}, "sites": [["Co", "2a", 0, 0, 0], ["Cr", "2b", 0, 0.5, 0], ["Cr", "4e", 0.25, 0.25, 0], ["Te", "4i", 0.0498, 0, 0.7788], ["Te", "4i", 0.448, 0, 0.2297], ["Te", "8j", 0.1903, 0.2405, 0.2208]]}}, "notes_on_the_results": {"notes": ["Through its 6 Te, Co shares edges with 6 Cr. Through its 6 Te, each Cr shares edges with 2 Co and 4 Cr.", "The strongest bonds, judged by their lengths, form layers, and the shortest contact between those is Te–Te at 3.64 Å.", "The formation energy is relative to ferromagnetic fcc Co (lower in r²SCAN+rVV10 than its usual form), antiferromagnetic bcc Cr and trigonal Te."]}, "run_times": {"relaxation_and_ground_state": ["r²SCAN+rVV10 single point, 25 runs: from 14 s (12 atoms, 36 k-points, spin-polarised) to 7.5 min (24 atoms, 72 k-points, spin-polarised, light settings) on 4 vCPUs, summing to 35 min.", "r²SCAN+rVV10 single point (24 atoms, 75 k-points, spin-polarised, light settings): 25 s on 16 vCPUs (AMD EPYC).", "r²SCAN+rVV10 single point, 2 runs (spin-polarised, light settings): 4 s (24 atoms, 90 k-points) and 4 s (48 atoms, 45 k-points) on one H100 GPU.", "r²SCAN+rVV10 relaxation, 6 runs (spin-polarised): from 23 s (12 atoms, 150 k-points, 5 steps) to 63 s (24 atoms, 180 k-points, 4 steps) on 16 vCPUs, summing to 4.4 min.", "r²SCAN+rVV10 single point with band energies (24 atoms, 180 k-points, bands at 125 k-points, spin-polarised): 6 s on one H100 GPU.", "r²SCAN+rVV10 single point with density of states (24 atoms, 36 k-points, 288-point k-mesh for the density of states, spin-polarised): 5 s on one H100 GPU.", "r²SCAN+rVV10+SOC single point with density of states (24 atoms, 36 k-points, 288-point k-mesh for the density of states): 4.1 min on 16 vCPUs (Intel Xeon).", "Together these used 4.7 vCPU-hours and 20 s of an H100."]}}